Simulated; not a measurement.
{"material": "amorphous SiO₂/largely crystalline HfO₂ with an oxide layer of 75% Zr and 25% Dy", "family": "dipole layers between amorphous silica and largely crystalline hafnia", "design": {"dopant": "Dy", "codopant": "Zr", "share": 75}, "added_cations_1e14_per_cm2": {"Dy": 1.81, "Zr": 5.44}, "method": "Learned potentials made this structure. NEP89 quenched the two films, and PET-MAD relaxed them, and then, with every mass set to 25 u, melted the middle of the stack at 5000 K, held it at 3200 K for 4.5 ps, cooled it to 1400 K in 9 ps and then to 100 K, and relaxed it. r²SCAN in our DFT code at 500 eV (PAW, Γ point, dipole correction) then relaxed it for up to 12 steps, towards 0.12 eV/Å. Atoms tagged 0 stayed where the potentials put them, and those tagged 2 moved as one body. The undoped stacks' and crystalline oxides' values were calculated beforehand in our DFT code, with the same PAW files. A threshold shift is the vacuum step of a blank, which is the same stack with a layer of HfO₂, less this stack's. The learned potential is poor for open 4f shells, so it melted Y in place of Dy, and only the DFT relaxation tells the two apart. There Dy is trivalent, with its 4f electrons held in the core, so their levels are left out of the gap.", "check_against_measurements": "This method missed its check: for six elements, differences between mean shifts were 0.32 V off, where 0.25 was allowed and predicting no change gives 0.44. That supports a large change's direction, and not its size. The other quantities are unchecked. Measured with Dy alone, in other stacks: about −0.25 V from a 1 nm cap, of which an unknown share reached the interface (Van Elshocht et al., Journal of Vacuum Science and Technology B 27, 209, 2009). No measured shift was compared for Zr.", "limits": "There is no silicon channel, gate metal or fixed charge, and the layer was put at the interface by hand. The potentials have no explicit long-range electrostatics. PET-MAD's energies favour large dipoles more than r²SCAN's do, so it probably exaggerates differences between layers. The slab's free faces can set its gap. The melt's height is fixed by an assumed volume for each oxide, which the added thickness mostly repeats.", "note": "This is one small glass. Its step scatters from glass to glass by 0.6 to 1.2 V, depending on the layer, so only the mean of many is a prediction. A state's shares are as our DFT code divides it among the atoms, and another division would give other shares.", "caution": "Some of these results are doubtful; see the notes after them.", "zero_of_the_shifts": "The blank only adds HfO₂ to HfO₂, which should shift nothing, yet its vacuum step lies 0.26 ± 0.05 V from that of the stack with no layer, for an unknown cause. So the zero of these shifts is unsure by about that much, and those from the blank were mostly more negative than the measured ones. This layer's mean shift is negative from the blank and positive from the stack with no layer, so the calculation doesn't show which way it moves a threshold.", "threshold_shift_of_all_cells_V": {"mean": -0.199, "standard_error": 0.063, "cells": 128, "mean_from_the_stack_with_no_layer": 0.065}, "r2SCAN": {"vacuum_step_hafnia_less_silica_eV": -0.148, "slab_gap_eV": 3.76, "highest_filled_state_shares": {"Si": 0.0, "O": 0.94, "Hf": 0.06, "Zr": 0.0, "Dy": 0.0}, "lowest_empty_state_shares": {"Si": 0.03, "O": 0.39, "Hf": 0.07, "Zr": 0.48, "Dy": 0.03}, "threshold_shift_V": -1.271, "largest_force_left_eV_per_angstrom": 0.105, "dopants": {"Dy": {"effective_coordination_number": 4.09, "oxygen_bond_angstrom": 2.195, "share_of_its_oxygens_on_Si": 0.5, "share_of_its_oxygens_on_Hf": 0.25}, "Zr": {"effective_coordination_number": 5.55, "oxygen_bond_angstrom": 2.093, "share_of_its_oxygens_on_Si": 0.21, "share_of_its_oxygens_on_Hf": 0.71}}, "Si_O_Si_bridges": 44, "oxygens_on_one_Si": 8, "O_O_bonds": 0}, "structure_from_the_learned_potentials": {"cell_angstrom": [10.5, 10.5, 29.0], "elements": "Si O O Si Si Si Si O O Si Si O Si O O O O O O Si O O Si O O O O Si O Si O Si O O O O O O Si O O O Si O Si O Si Si O Si O Si Si O O Si O O O O O O O Si O Si O O O O O O O O O Hf Hf Hf O O O Hf O Hf O Hf O Hf Hf Hf O O O Hf O O Hf Hf O O Hf Hf O O O Hf O O Hf O O Hf O O O O O Hf Hf O O Hf O O Hf O O Hf Hf O O O O O O O O O O O Hf O O O Zr Zr O Zr O O Dy O O O O O O Zr Zr O Dy O Zr O O O O", "tags": "00011000001101010111011001100101111101110100111110001101111001001010101012121222221222212211211211212121112211121121212211221222211121121121112211111111111111111111111", "positions_angstrom": [[0.76, 0.581, 5.798], [4.452, 4.374, 7.964], [8.65, 3.185, 6.687], [3.747, 3.376, 12.071], [10.025, 5.3, 10.2], [4.683, 7.5, 6.497], [5.706, 1.906, 5.89], [0.191, 9.733, 6.504], [2.17, 0.05, 5.145], [8.631, 1.666, 6.098], [6.07, 6.945, 10.447], [4.478, 7.125, 10.236], [9.533, 9.768, 7.647], [1.086, 6.416, 13.401], [4.379, 6.017, 5.884], [0.778, 4.861, 11.154], [1.183, 1.844, 6.723], [1.649, 0.192, 10.908], [8.789, 5.322, 11.238], [7.984, 1.375, 11.923], [5.341, 3.475, 5.626], [5.587, 9.985, 9.155], [7.487, 4.61, 11.845], [3.704, 10.429, 7.4], [3.813, 7.754, 7.853], [4.388, 10.248, 11.479], [10.243, 6.852, 9.686], [9.352, 4.511, 7.291], [2.787, 3.875, 5.987], [1.218, 4.929, 12.779], [4.206, 8.718, 5.507], [6.98, 4.42, 14.874], [10.309, 9.546, 9.068], [7.267, 4.992, 13.399], [7.507, 0.929, 13.4], [7.01, 0.495, 10.961], [7.197, 1.58, 5.347], [6.371, 8.395, 11.259], [3.259, 4.292, 9.092], [6.272, 5.499, 11.166], [8.646, 0.603, 7.34], [3.881, 3.855, 10.517], [1.56, 3.396, 6.934], [2.054, 3.38, 8.48], [3.211, 7.232, 9.243], [2.824, 4.453, 12.841], [0.403, 8.309, 9.963], [3.17, 0.758, 10.995], [2.017, 8.194, 9.761], [7.62, 7.162, 7.646], [9.89, 1.242, 5.104], [4.726, 0.668, 8.43], [5.846, 9.889, 10.761], [2.868, 1.964, 12.063], [8.622, 8.436, 7.643], [0.329, 10.405, 11.842], [7.033, 6.914, 9.144], [3.771, 1.32, 9.583], [5.088, 2.848, 12.806], [9.582, 4.357, 8.887], [0.354, 4.46, 6.655], [0.031, 8.825, 11.493], [4.675, 0.869, 5.17], [4.265, 4.461, 6.339], [9.564, 0.935, 11.656], [3.661, 10.243, 5.775], [2.578, 5.76, 9.14], [8.454, 5.859, 7.062], [7.78, 5.267, 15.968], [5.608, 1.663, 7.507], [7.713, 2.984, 11.645], [6.298, 7.531, 6.759], [7.563, 8.611, 20.104], [6.564, 1.632, 23.893], [7.573, 1.682, 20.068], [5.126, 1.631, 22.367], [6.216, 1.642, 18.521], [10.382, 5.126, 22.363], [6.239, 10.38, 22.081], [9.009, 5.125, 23.831], [3.713, 6.886, 21.888], [10.376, 1.63, 22.364], [2.889, 8.718, 15.591], [5.124, 8.632, 22.373], [3.711, 10.384, 21.885], [7.712, 10.379, 23.465], [8.971, 3.37, 21.88], [3.552, 6.832, 19.752], [7.714, 6.878, 23.466], [7.715, 3.375, 23.463], [10.141, 8.681, 20.162], [2.328, 8.678, 19.795], [3.753, 8.636, 23.845], [0.832, 8.649, 18.368], [2.328, 1.637, 19.853], [8.965, 6.88, 21.881], [3.418, 10.41, 19.793], [8.758, 10.384, 19.776], [1.312, 8.631, 23.892], [10.182, 5.15, 20.207], [2.462, 6.88, 23.47], [8.664, 3.434, 19.8], [6.248, 3.379, 22.072], [10.119, 6.902, 18.376], [4.876, 3.304, 18.227], [3.572, 3.476, 19.784], [0.998, 3.378, 22.072], [6.57, 5.126, 23.893], [0.863, 5.186, 18.439], [5.463, 1.535, 16.401], [7.312, 10.392, 18.26], [2.464, 3.378, 23.466], [4.809, 7.039, 18.159], [2.254, 3.391, 17.938], [0.991, 6.88, 22.079], [4.768, 10.431, 18.282], [0.989, 10.381, 22.079], [8.641, 6.85, 19.815], [2.46, 10.382, 23.469], [9.005, 8.63, 23.836], [7.762, 2.93, 17.87], [6.183, 8.677, 18.572], [3.755, 1.631, 23.842], [3.72, 3.377, 21.884], [3.854, 7.05, 16.373], [6.24, 6.881, 22.082], [1.318, 5.128, 23.893], [10.376, 8.631, 22.365], [5.131, 5.128, 22.369], [10.25, 5.183, 16.548], [2.185, 6.925, 17.937], [10.186, 10.384, 18.264], [8.961, 10.381, 21.879], [4.738, 5.152, 20.297], [7.666, 5.134, 19.757], [6.565, 8.63, 23.896], [4.879, 1.641, 20.205], [5.457, 8.851, 16.492], [1.312, 1.634, 23.894], [10.137, 1.583, 20.168], [8.982, 6.925, 16.47], [10.199, 3.407, 18.39], [3.758, 5.129, 23.838], [9.005, 1.625, 23.838], [5.951, 1.785, 14.362], [6.177, 8.537, 14.648], [0.769, 10.412, 13.419], [0.859, 1.604, 18.406], [8.018, 8.0, 15.022], [3.054, 1.764, 15.492], [1.169, 1.937, 14.363], [4.862, 8.638, 20.21], [2.318, 5.152, 19.846], [0.443, 3.758, 13.594], [7.68, 7.394, 17.903], [5.474, 3.916, 15.18], [2.248, 10.446, 17.791], [3.971, 10.457, 16.321], [3.881, 3.423, 16.485], [3.247, 5.22, 16.074], [1.06, 8.308, 14.386], [0.076, 2.016, 16.222], [9.166, 3.45, 16.491], [5.126, 10.386, 14.422], [7.747, 2.948, 14.975], [5.074, 6.982, 14.718], [0.087, 8.224, 16.262]]}, "structure_after_r2SCAN": {"cell_angstrom": [10.5, 10.5, 29.0], "elements": "Si O O Si Si Si Si O O Si Si O Si O O O O O O Si O O Si O O O O Si O Si O Si O O O O O O Si O O O Si O Si O Si Si O Si O Si Si O O Si O O O O O O O Si O Si O O O O O O O O O Hf Hf Hf O O O Hf O Hf O Hf O Hf Hf Hf O O O Hf O O Hf Hf O O Hf Hf O O O Hf O O Hf O O Hf O O O O O Hf Hf O O Hf O O Hf O O Hf Hf O O O O O O O O O O O Hf O O O Zr Zr O Zr O O Dy O O O O O O Zr Zr O Dy O Zr O O O O", "tags": "00011000001101010111011001100101111101110100111110001101111001001010101012121222221222212211211211212121112211121121212211221222211121121121112211111111111111111111111", "positions_angstrom": [[0.76, 0.581, 5.798], [4.452, 4.374, 7.964], [8.65, 3.185, 6.687], [3.755, 3.455, 12.05], [10.049, 5.352, 10.15], [4.683, 7.5, 6.497], [5.706, 1.906, 5.89], [0.191, 9.733, 6.504], [2.17, 0.05, 5.145], [8.631, 1.666, 6.098], [6.056, 6.979, 10.431], [4.46, 7.159, 10.244], [9.533, 9.768, 7.647], [1.194, 6.601, 13.23], [4.379, 6.017, 5.884], [0.774, 4.895, 11.126], [1.183, 1.844, 6.723], [1.674, 0.321, 10.772], [8.771, 5.443, 11.099], [8.043, 1.465, 11.847], [5.341, 3.475, 5.626], [5.615, 10.0, 9.132], [7.509, 4.699, 11.737], [3.704, 10.429, 7.4], [3.813, 7.754, 7.853], [4.367, 10.223, 11.412], [10.297, 6.904, 9.645], [9.352, 4.511, 7.291], [2.787, 3.875, 5.987], [1.159, 5.071, 12.759], [4.206, 8.718, 5.507], [7.182, 4.753, 14.736], [10.31, 9.579, 9.062], [7.42, 5.248, 13.235], [7.715, 1.077, 13.367], [6.982, 0.547, 10.995], [7.197, 1.58, 5.347], [6.386, 8.432, 11.229], [3.234, 4.332, 9.066], [6.237, 5.504, 11.073], [8.646, 0.603, 7.34], [3.807, 3.964, 10.514], [1.56, 3.396, 6.934], [2.054, 3.38, 8.48], [3.204, 7.257, 9.242], [2.696, 4.352, 12.905], [0.431, 8.361, 9.962], [3.209, 0.8, 10.953], [2.043, 8.249, 9.765], [7.62, 7.162, 7.646], [9.89, 1.242, 5.104], [4.726, 0.668, 8.43], [5.855, 9.92, 10.74], [2.977, 1.981, 12.054], [8.622, 8.436, 7.643], [0.366, 10.554, 11.728], [7.022, 6.951, 9.132], [3.832, 1.393, 9.568], [5.17, 3.103, 12.696], [9.582, 4.357, 8.887], [0.354, 4.46, 6.655], [0.106, 8.94, 11.48], [4.675, 0.869, 5.17], [4.265, 4.461, 6.339], [9.586, 1.026, 11.444], [3.661, 10.243, 5.775], [2.549, 5.8, 9.079], [8.454, 5.859, 7.062], [8.021, 5.649, 15.749], [5.608, 1.663, 7.507], [7.741, 3.07, 11.56], [6.298, 7.531, 6.759], [7.806, 9.079, 19.832], [6.82, 2.107, 23.611], [7.819, 2.146, 19.8], [5.382, 2.106, 22.085], [6.47, 2.104, 18.252], [10.638, 5.602, 22.081], [6.494, 10.855, 21.798], [9.265, 5.6, 23.549], [3.968, 7.362, 21.606], [10.632, 2.106, 22.082], [3.118, 9.08, 15.317], [5.38, 9.107, 22.091], [3.966, 10.859, 21.603], [7.968, 10.854, 23.183], [9.227, 3.846, 21.598], [3.793, 7.283, 19.486], [7.97, 7.354, 23.183], [7.971, 3.851, 23.181], [10.388, 9.136, 19.885], [2.563, 9.133, 19.53], [4.009, 9.111, 23.563], [1.069, 9.096, 18.104], [2.586, 2.085, 19.547], [9.22, 7.356, 21.598], [3.659, 10.852, 19.536], [8.99, 10.846, 19.5], [1.568, 9.106, 23.61], [10.427, 5.615, 19.923], [2.718, 7.356, 23.188], [8.916, 3.896, 19.508], [6.503, 3.854, 21.79], [10.35, 7.353, 18.1], [5.099, 3.746, 17.925], [3.827, 3.938, 19.508], [1.254, 3.854, 21.79], [6.826, 5.602, 23.611], [1.108, 5.65, 18.17], [5.681, 1.89, 16.179], [7.544, 10.85, 17.99], [2.719, 3.854, 23.184], [5.055, 7.49, 17.899], [2.474, 3.866, 17.672], [1.247, 7.356, 21.797], [4.997, 10.855, 18.031], [1.245, 10.857, 21.797], [8.884, 7.308, 19.546], [2.715, 10.857, 23.187], [9.261, 9.106, 23.553], [8.045, 3.347, 17.579], [6.422, 9.133, 18.312], [4.01, 2.106, 23.559], [3.976, 3.852, 21.602], [4.126, 7.469, 16.116], [6.495, 7.357, 21.799], [1.574, 5.603, 23.61], [10.632, 9.107, 22.083], [5.386, 5.603, 22.086], [10.512, 5.635, 16.263], [2.426, 7.376, 17.672], [10.414, 10.824, 17.99], [9.217, 10.857, 21.596], [4.984, 5.614, 20.002], [7.914, 5.59, 19.468], [6.821, 9.105, 23.613], [5.133, 2.118, 19.925], [5.704, 9.284, 16.232], [1.568, 2.109, 23.612], [10.387, 2.051, 19.882], [9.199, 7.341, 16.214], [10.45, 3.87, 18.096], [4.014, 5.605, 23.555], [9.26, 2.101, 23.556], [6.163, 2.12, 14.232], [6.437, 8.969, 14.39], [0.849, 10.675, 13.276], [1.087, 2.046, 18.137], [8.265, 8.377, 14.732], [3.268, 2.146, 15.256], [1.382, 2.222, 14.14], [5.103, 9.098, 19.943], [2.558, 5.608, 19.576], [0.278, 4.019, 13.628], [7.909, 7.844, 17.634], [5.675, 4.282, 15.008], [2.471, 10.852, 17.501], [4.168, 10.835, 16.095], [4.029, 3.848, 16.232], [3.463, 5.666, 15.799], [1.299, 8.572, 14.151], [0.376, 2.385, 16.018], [9.487, 3.87, 16.177], [5.273, 10.768, 14.175], [7.946, 3.279, 14.801], [5.352, 7.399, 14.466], [0.317, 8.629, 15.984]]}, "notes_on_the_results": {"known_limit": "Where our DFT code holds a lanthanide's 4f shell in the core, it uses pslibrary's PAW files with an added f projector. That projector was set by agreement with VASP, so a repeat in VASP isn't wholly independent. "}, "run_times": ["melt and quench of 2 cells with the learned potential PET-MAD, 64 runs (167 atoms): 2,020 to 5,222 s each on 4 vCPUs (AMD EPYC, Intel Xeon).", "r²SCAN relaxation in our DFT code, 128 runs (167 atoms): 122 to 805 s each on 16 vCPUs (AMD EPYC, Intel Xeon).", "HSE06 single point in our DFT code, 4 runs (167 atoms): 458 to 646 s each on 16 vCPUs (AMD EPYC)."]}